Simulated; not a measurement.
{"formula": "Yb2Ni12P7", "space_group": "P-6", "property": "relaxed structure and ground state", "method": {"name": "r²SCAN+rVV10", "program": "dft", "spin_orbit_shift_from": {"band gap": "r²SCAN+rVV10+SOC", "formation energy": "r²SCAN+rVV10+SOC"}, "in_general": "The crystal is relaxed with density functional theory in a plane-wave PAW code, using r²SCAN+rVV10, with spin. That is r²SCAN, a meta-GGA functional, with the nonlocal rVV10 term for dispersion forces. DFT starts from a learned potential's guess (PET-MAD or PET-OMat) where that lies near the starting structure, and from the starting structure too where the guess goes far. A few collinear magnetic orders are tried wherever a moment survives, and the relaxation keeps the starting symmetry unless such an order lowers it. All this is at 0 K, for perfectly ordered crystals, without zero-point energy, spin–orbit coupling or a Hubbard U.", "caveats": ["r²SCAN binds trivalent Yb too weakly, by about 0.6 eV for each Yb atom beyond its usual error, and divalent YbCl₂ by 0.4, in our tests against measurement. It also puts Yb's filled 4f levels too high, which narrows the gap of a compound of divalent Yb or closes it."]}, "notes": ["r²SCAN binds trivalent Yb too weakly, by about 0.6 eV for each Yb atom beyond its usual error, and divalent YbCl₂ by 0.4, in our tests against measurement. It also puts Yb's filled 4f levels too high, which narrows the gap of a compound of divalent Yb or closes it."], "structure": {"cell": {"a": 8.96, "c": 3.614}, "sites": [["Yb", "1a", 0, 0, 0], ["Yb", "1d", "1/3", "2/3", 0.5], ["Ni", "3j", 0.0984, 0.3919, 0], ["Ni", "3j", 0.3924, 0.2133, 0], ["Ni", "3k", 0.0482, 0.7636, 0.5], ["Ni", "3k", 0.5438, 0.118, 0.5], ["P", "1e", "2/3", "1/3", 0], ["P", "3j", 0.0771, 0.6284, 0], ["P", "3k", 0.2599, 0.0394, 0.5]], "relaxed_in": "r²SCAN+rVV10", "starting_structure": "a calculated one from the Materials Project", "before_relaxation": {"space_group": "P-6", "cell": {"a": 9.016, "c": 3.658}, "sites": [["Yb", "1a", 0, 0, 0], ["Yb", "1d", "1/3", "2/3", 0.5], ["Ni", "3j", 0.1019, 0.394, 0], ["Ni", "3j", 0.3903, 0.2104, 0], ["Ni", "3k", 0.0469, 0.764, 0.5], ["Ni", "3k", 0.5464, 0.1195, 0.5], ["P", "1e", "2/3", "1/3", 0], ["P", "3j", 0.0746, 0.6274, 0], ["P", "3k", 0.2617, 0.0375, 0.5]]}}, "values": {"volume_Å3_per_atom": 11.96, "density_g_per_cm3": 8.38, "formation_energy_eV_per_atom": -0.799, "cohesive_energy_eV_per_atom": 5.0, "band_gap_eV": 0.0, "formation_energy_with_spin_orbit_eV_per_atom": -0.804, "band_gap_with_spin_orbit_eV": 0.0, "magnetic_order": "none"}, "notes_on_the_results": {"notes": ["Relaxed Yb₂Ni₁₂P₇: space group P-6, 21 atoms in the primitive cell, 11.96 Å³ per atom, 8.38 g/cm³", "Neighbours: Yb1 has 6 P at 2.83 Å, 12 Ni (6 at 2.98, 3 at 3.05 and 3 at 3.16 Å) and 2 Yb at 3.61 Å [YbP₆ trigonal prism; 3 more P at 3.72 Å]. Yb2 has 6 P at 2.80 Å, 9 Ni (6 at 2.93 and 3 at 3.08 Å) and 2 Yb at 3.61 Å [YbP₆ trigonal prism; 3 more P at 3.71 Å]. Ni1 and Ni3 have 4 P at 2.22 to 2.31 Å, 5 Ni at 2.47 to 2.78 Å and 3 Yb at 2.93 to 3.16 Å [NiP₄ tetrahedron, angles 104 to 113°]. Ni2 has 4 P (1 at 2.13, 1 at 2.21 and 2 at 2.29 Å), 7 Ni at 2.47 to 2.67 Å and 1 Yb at 3.05 Å [NiP₄ tetrahedron, angles 98 to 115°]. Ni4 has 5 P (1 at 2.28, 2 at 2.46 and 2 at 2.54 Å) and 9 Ni at 2.62 to 2.90 Å. P1 has 9 Ni (3 at 2.13 and 6 at 2.46 Å) [PNi₉ tricapped trigonal prism]. P2 has 7 Ni (5 at 2.21 to 2.26 and 2 at 2.54 Å) and 2 Yb at 2.80 Å. P3 has 7 Ni at 2.24 to 2.31 Å and 2 Yb at 2.83 Å.", "Formation energy: −0.799 eV per atom, from fcc Yb (space group Fm-3m), ferromagnetic fcc Ni (space group Fm-3m) and black P (space group Cmce; measured enthalpies usually start from red P or else from white P, which lies higher).", "Magnetism: no moments. No lower state came from starting with parallel or opposed spins.", "Band gap (r²SCAN+rVV10): none, so it is a metal. The density of states at the Fermi level, averaged over about 0.1 eV, is 0.75 per eV per atom.", "In r²SCAN+rVV10 it is a metal with spin–orbit coupling and without it. The coupling raises the density of states at the Fermi level by 0.12 per eV per atom, to 0.87.", "In r²SCAN+rVV10 the coupling lowers the formation energy by 0.005 eV per atom, to −0.804."]}, "run_times": {"this_calculation": ["r²SCAN+rVV10 single point, 2 runs (21 atoms): 1.7 min (160 k-points, light settings) and 9.6 min (63 k-points, spin-polarised) on 4 vCPUs (Intel Xeon).", "r²SCAN+rVV10 single point, 11 runs: from 56 s (21 atoms, 504 k-points) to 5.9 min (21 atoms, 160 k-points, spin-polarised, light settings) on 16 vCPUs, summing to 44 min.", "r²SCAN+rVV10 relaxation (21 atoms, 250 k-points, 7 steps): 3.6 min on 16 vCPUs (AMD EPYC).", "r²SCAN+rVV10 single point with band energies (21 atoms, 275 k-points, bands at 132 k-points): 2.3 min on 16 vCPUs (Intel Xeon).", "r²SCAN+rVV10 single point with density of states (21 atoms, 128 k-points, 1,024-point k-mesh for the density of states): 38 s on 16 vCPUs (AMD EPYC).", "r²SCAN+rVV10+SOC single point with density of states (21 atoms, 128 k-points, 1,024-point k-mesh for the density of states): 15 min on 16 vCPUs (Intel Xeon).", "Together these used 18 vCPU-hours."]}}